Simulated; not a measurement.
{"step": "Ru(CH2CHCH2)2(cod)* + O* → Ru(CH2CHCH2)2* + cyclo[CH(O)CH2CH2CHCHCH2CH2CH]*", "abbreviations": {"cod": "1,5-cyclooctadiene, C8H12"}, "face": "Ru(0001)", "about": "Part of a network of reactions for the thermal atomic layer deposition of Ru on itself. The slab was cut from the crystal at rev-vdW-DF2's lattice (a = 2.711, c = 4.276 Å), and is 6.4 Å thick, with its lowest 50% of atoms held. In rev-vdW-DF2's tests of this slab with Cl, CO and an adatom, a finer k-mesh than the energies' moved an energy of adsorption by up to 0.01 eV (0.5%), a wider cell (where the site was the same) by 0.01 eV (0.6%), and more held layers by 0.07 eV (3.3%), where the percentages are of those energies' mean size.", "method": "Plane-wave PAW DFT in our DFT code. rev-vdW-DF2 made the structures and vibrations, from starts that learned potentials proposed, and r²SCAN+rVV10, optB88-vdW and RPBE are single points on those structures. optB88-vdW is close kin to rev-vdW-DF2, so their agreement shows little, and RPBE has no dispersion, so it binds large fragments too weakly. A star marks what is adsorbed. Each fragment is alone in its cell on a clean face, where a film that grows is crowded and rough. Energies are electronic, with no zero-point energy unless they say so. The slab is Ru100, with its lowest 50 atoms held, in a cell of 1.59 nm² by 27.5 Å, with a dipole correction. Its k-mesh is 2×2 shifted for structures and 3×3 shifted for energies, which are extrapolated from a Gaussian smearing of 0.2 eV. Each energy had a search for lower electronic states. rev-vdW-DF2's also tested for a magnet, and the other methods have spin only where it found one. Wavenumbers are with the slab held still, so by the reduced mass the stretch of a bond to one of its atoms is too low, by up to about half where that atom is much the lighter. Reactants and products are each at their lowest found, and apart, from runs that aren't among those timed here. For a metal complex that any cycle doses, a whole silane, H2, O2, O3 and N2O, that is only among the forms in which it lands from the gas. Atoms count as bonded within 1.22 times the sum of their covalent radii plus 0.1 Å, and hollows of different stacking aren't told apart.", "search": "The learned potential PET-MAD began 64 scans, and refined the lowest, which it also tried at 24 other places. Another learned potential climbed from 32 copies of the lowest tops. DFT tried 3 of the lowest paths, and a lower one may exist. Moves between sites and conformers are taken to be faster than the step. One calculator jumped between all these structures, which is the likely cause of any warning on its trajectory's energy.", "known_errors": ["Against 15 barriers of small molecules on Ru, Rh, Ir and NiAl, derived from measurements (three are those of functionals that match molecular beams, one of them RPBE), the mean absolute error was 0.41 eV (46% of the mean size) in rev-vdW-DF2, 0.50 (55%) in r²SCAN+rVV10, 0.35 (39%) in optB88-vdW and 0.16 (18%) in RPBE. On average rev-vdW-DF2 put the 7 from the gas 0.56 eV (77%) too low, the 5 splittings on the surface 0.29 eV (31%) too low and the 3 recombinations 0.28 eV (22%) too high. In rev-vdW-DF2, 29 differences between them of over 0.2 eV (0.87 on average) were 58% off, and 86% had the right sign. So rev-vdW-DF2 missed our pass mark (0.2 eV and 25%, with differences under 50% off and 85% right in sign). RPBE met it. Trends between faces are barely tested. No measured case had a halogen, a precursor or a large ligand, or was on Mo or a silicide.", "In all 26 whole reactions that were checked against tabulated enthalpies (of metal halides, carbonyls and RuO₄), all four methods put the way from the gaseous precursor to the film too far uphill, by a mean 1.6 to 1.9 eV a molecule (47% to 57% of the mean size). Their spread doesn't show this error, and how it's shared among the steps is unknown.", "A random 162 steps were searched again on PET-MAD alone, about three times as hard and from another seed. In rev-vdW-DF2 its top was over 0.1 eV lower (about 14% of a typical barrier) in 24, and that much higher in 11. Only 10 of the lower ones were converged saddles that lead to the products, and those were at most 0.5 eV lower.", "As a test of the program alone, VASP made r²SCAN+rVV10 single points on the same structures for 1099 steps of smaller fragments without spin. Its barriers differed from our DFT code's by a mean 0.004 eV (0.6% of their mean size), and by at most 0.03."], "outcome": "On the lowest proposed path DFT couldn't converge this step's saddle, so the barrier is only an estimate, which may be too high or too low. The top is no stationary point: DFT relaxed it with its reacting coordinates held where PET-MAD's path was highest, and with springs on any other bond within the adsorbate that was about to part. Its distances from the slab were held too, as a first relaxation slid away from that point or was otherwise unsound. ", "reaction_energy_eV": {"rev-vdW-DF2": -1.52, "r²SCAN+rVV10": -1.9, "optB88-vdW": -1.12, "RPBE": -0.18, "range": "1.72 eV, 146% of their mean size (0.78 eV without RPBE)", "signs": "agree"}, "in_rev-vdW-DF2": {"apart": {"Ru(CH2CHCH2)2(cod)*": "C to 2 Ru; H to 1 Ru; C to 1 Ru", "O*": "O to 3 Ru", "Ru(CH2CHCH2)2*": "Ru to 4 Ru; C to 3 Ru; C to 1 Ru (×4)", "cyclo[CH(O)CH2CH2CHCHCH2CH2CH]*": "O to 1 Ru; C to 2 Ru (×3); H to 1 Ru (×3)"}, "at_the_top": {"bonds_to_the_slab_Å": {"C28–Ru(s)": [2.16], "C30–Ru(s)": [2.23], "O38–Ru(s)": [2.0, 2.0, 2.0]}, "own_bonds_Å": {"Ru1–C2": 2.06, "Ru1–C5": 2.1, "C2–C5": 1.44, "Ru1–C7": 2.19, "C5–C7": 1.42, "Ru1–C10": 2.24, "Ru1–C13": 2.1, "C10–C13": 1.41, "Ru1–C15": 2.07, "C13–C15": 1.45, "C18–C20": 1.34, "C20–C22": 1.5, "C22–C25": 1.53, "C25–C28": 1.51, "C28–C30": 1.44, "C30–H31": 1.14, "C30–C32": 1.52, "C32–H34": 1.14, "C18–C35": 1.5, "C32–C35": 1.53}, "bader_charge_e": -0.98, "bader_charges_e": {"Ru1": 0.6, "C2": -0.11, "C5": -0.07, "C7": -0.18, "C10": -0.12, "C13": -0.12, "C15": -0.1, "C18": -0.04, "C20": -0.05, "C22": 0.03, "C25": 0.05, "C28": -0.13, "C30": -0.19, "C32": 0.02, "C35": 0.04, "O38": -0.89}, "work_function_eV": {"clean": 5.29, "with_it": 4.34}, "d_band_centre_of_the_bonded_atoms_when_clean_eV": -1.46, "largest_move_of_a_slab_atom_Å": 0.18}}, "notes": ["Ru(CH2CHCH2)2(cod)* is taken as it lands from the gas, with no full bond from its Ru to the slab. A form with one may be much lower, and may be the one in which it lands on another face.", "Whatever has over nine atoms other than H is in a wider cell than the rest. Each energy is taken against its own cell's clean slab."], "run_times": ["a search for a fragment's poses with the learned potential PET-MAD (137 atoms): 1,658 s on 16 vCPUs (Intel Xeon).", "a search for a step's saddles with the learned potential PET-MAD (138 atoms): 9,278 s on 16 vCPUs (Intel Xeon).", "rev-vdW-DF2 search for a saddle and its ends in our DFT code, with the learned potential PET-MAD choosing the steps, 2 runs (138 atoms): 3,789 to 15,342 s each on 16 vCPUs (AMD EPYC).", "rev-vdW-DF2 relaxation of a slab in our DFT code (100 atoms): 82 s on 16 vCPUs (AMD EPYC).", "rev-vdW-DF2 single point on a slab in our DFT code, with a search for lower electronic states, 3 runs (100 to 138 atoms): 43 to 1,357 s each on 16 vCPUs (AMD EPYC, Intel Xeon).", "r²SCAN+rVV10 single point on a slab in our DFT code, with a search for lower electronic states, 2 runs (100 to 138 atoms): 330 to 456 s each on 16 vCPUs (AMD EPYC).", "optB88-vdW single point on a slab in our DFT code, with a search for lower electronic states, 2 runs (100 to 138 atoms): 94 to 285 s each on 16 vCPUs (AMD EPYC, Intel Xeon).", "RPBE single point on a slab in our DFT code, with a search for lower electronic states, 2 runs (100 to 138 atoms): 73 to 115 s each on 16 vCPUs (AMD EPYC).", "searches for saddles and their ends with a learned potential, and not DFT (138 atoms): 41 s on one shared H100.", "rev-vdW-DF2 relaxation of a held top in our DFT code, with the learned potential PET-MAD choosing the steps, 2 runs (138 atoms): 184 to 346 s each on 16 vCPUs (AMD EPYC).", "rev-vdW-DF2 force constants of an adsorbate by finite differences in our DFT code, 7 runs (138 atoms): 1,571 to 2,936 s each on 16 vCPUs (AMD EPYC, Intel Xeon)."]}